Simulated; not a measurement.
{"property": "formation energy and charge levels of a defect in a 2D semiconductor or insulator", "host": "monolayer MoSe₂ (2H)", "formula": "MoSe2", "defect": "F on a site of Se beside F on a site of Se in the same plane of atoms", "symbol": "F_Se–F_Se", "series": ["Atoms on a site of Se, beside another of the same in the same plane of atoms, in monolayer MoSe₂, with what is put in changing", "Monolayers with F on the site of an anion beside F on the site of an anion in the same plane of atoms, with the host changing"], "method": "Plane-wave PAW DFT in our DFT code, on a free-standing monolayer that repeats only in its plane, with no symmetry and no vibrations. r²SCAN+rVV10 made 108 rough relaxations in a cell of 48 sites at one k-point, from different sites, remade bonds, random moves and net spins, and from the lowest neutral shapes among 120 relaxations in a learned potential. The search had no starts from the learned potential PET-MAD. In 3,051 other cases its starts gave a neutral form over 0.1 eV (4% of a typical gap) below the other first starts' in 1.0%, and such a form of another defect in 2.4%. That test covered only neutral states. r²SCAN+rVV10 relaxed the lowest few at each charge in the main cell of 108 sites at Γ, and HSE06, which has no dispersion here, relaxed the lowest few of those, and each charge's shape at the next. r²SCAN+rVV10 also tried HSE06's lowest. rev-vdW-DF2 relaxed only r²SCAN+rVV10's lowest, or failing that HSE06's. Each of these three functionals has its own lattice, which is held. Forces were brought under 0.025 eV/Å. The charges from −2 to +2 were tried. The screened hybrid is a single point on HSE06's structure. It is r²SCAN with a share of exact exchange that follows the sheet's calculated screening, from 6% at short range to 100% at long range. Spin–orbit coupling is only in the values that name it, which are single points with any moment along the normal. Each listed charge's lowest state in the main cell was tested by our DFT code's search for lower electronic states. A charged cell is corrected to a lone defect by our own form of the dielectric-slab correction (after Komsa and others, Phys. Rev. X 4, 031044), with r²SCAN+rVV10's static polarisabilities and the far atoms' potentials. VASP 6.6.1 repeated r²SCAN+rVV10's structures as single points.", "lab_check_and_known_error": "This kind missed its lab check for levels, sites and ionisation energies, and passed it for the type of doping. The levels were measured by tunnelling in Mo and W dichalcogenides on substrates, while these sheets are free, and are themselves uncertain by 0.1 to 0.35 eV. With spin–orbit shifts added, HSE06's one-electron levels missed 21 measured depths by 0.30 eV on average (14% of the gap, against a mark of 10%), mostly by being shallower, and ordered 87% of clearly different pairs rightly. Its charge transition levels missed 12 by 0.29 eV (15%), the screened hybrid's by 0.27 (14%), and both ordered only 55% rightly. HSE06 had the measured type of doping in 24 of 26 cases, and the site, shape or spin in 10 of 14, some of them measured on thicker crystals, and two hosts' ionisation energies missed by 3% on average. Before doubtful measurements were set aside those were 25 of 29, 10 of 15 and, for three hosts, 6%. No formation energy was checked against a measurement. In r²SCAN+rVV10, and mostly in Mo and W dichalcogenides, a cell about twice as large moved formation energies and levels by 0.02 eV on average (under 1% of the mean energy or gap), though a shallow carrier's can move by 0.2. In that functional VASP repeated 49 formation energies to 0.02 eV on average (0.7% of their mean size), and 99 levels to under 0.01 eV (0.3% of the gap). In 59 cases from across this kind, a search with three times the starts found an HSE06 state that was over 0.1 eV lower (4% of a typical gap) at 10 of 195 charges, by up to 0.85 eV, though at none in a Mo or W dichalcogenide.", "definitions": "A defect counts as named while its guests stay near their sites and no other atom leaves its own by most of a bond. Other defects of the same atoms, such as swaps, weren't searched in full. Charge transition levels are thermodynamic, between the lowest shapes and spins found at each charge, and include the weakly screened energy of charging a sheet in vacuum. Of the band gaps, only the screened hybrid's and G₀W₀'s have that energy too, so a level just beyond another method's edge (a negative depth) can be inside a free sheet's gap. The screened hybrid's depths can be a few tenths of an eV too large, as its gap is mostly wider than G₀W₀'s and lacks spin–orbit coupling. A substrate or a dielectric would narrow the gap, and make donors and acceptors shallower. A carrier spreads over the cell if its mean weight on the outer half of the atoms is over 60% of that on all. A charge that is only such a carrier isn't counted, and a method that doesn't hold a charge has no value for its levels. A defect that is positive at mid-gap acts as a donor, and one that is negative as an acceptor, while a neutral one may still be a deep trap. There two charges are given where a level lies within 0.1 eV, and a neutral defect's spread carrier counts as given up. The screening length is 2π times the in-plane polarisability. One-electron levels are Kohn–Sham eigenvalues above that method's valence band, aligned by the far atoms with no charge correction. They're among the ten bands on either side of the last filled one, less those that spread over the cell. Without spin or spin–orbit coupling each holds two electrons. HSE06's solid reservoirs have r²SCAN+rVV10's cells, which are scaled to its own minimum unless they hold layers, chains or molecules. In a limit that is rich in one of the host's elements, the monolayer sets the other's, and no further compound is considered. A method in which the monolayer is unstable against its elements has no such limits. Heights count from the bent sheet, and nearest atoms are in Å from the defect's middle, with z along the normal. Moments are Hirshfeld's. A small v is a vacancy.", "notes": ["F_Se–F_Se(-1) has another spin within 0.05 eV in HSE06, so its spin is undecided.", "In HSE06 the level to the charge -2 lies well inside the conduction band, and isn't listed."], "host_values": {"lattice_constants_Å": {"HSE06": [3.281], "r²SCAN+rVV10": [3.304], "rev-vdW-DF2": [3.304]}, "bonds_in_HSE06_Å": {"Mo–Se": [2.51]}, "band_gap_eV": {"HSE06": 1.98, "screened hybrid": 2.44, "r²SCAN+rVV10": 1.57, "rev-vdW-DF2": 1.49, "r²SCAN+rVV10 with spin–orbit coupling": 1.46, "G₀W₀ from r²SCAN, on HSE06's structure": 2.18}, "valence_band_from_the_vacuum_eV": {"HSE06": -5.72, "screened hybrid": -5.99, "r²SCAN+rVV10": -5.58, "rev-vdW-DF2": -5.53, "r²SCAN+rVV10 with spin–orbit coupling": -5.48}, "static_screening_length_in_r²SCAN+rVV10_Å": 49.5, "carriers_trapped_by_the_perfect_sheet": {"about": "In the same cells and methods, the sheet with no defect was searched for a pair of holes or of electrons that traps itself, from joined atoms and broken bonds, and in HSE06 for a single carrier, from a few distortions. A positive depth means that they are lower trapped than in the band, and a negative one that the state is metastable. No barrier to trapping was calculated, and none of this was checked against a measurement.", "states": [{"carriers": "an electron", "structure_in_HSE06": "No bond is made or broken. The largest moment is 0.53 μB, on Mo.", "transition": "(0/-1)", "below_the_conduction_band_eV": {"HSE06": -0.29, "screened hybrid": -0.07}}]}, "formation_energy_eV_per_formula_unit": {"HSE06": -2.31, "r²SCAN+rVV10": -2.05, "rev-vdW-DF2": -1.85}}, "formation_energy_when_neutral_eV": {"from F₂ gas and solid Se (P3_121)": {"HSE06": -1.26, "r²SCAN+rVV10": -1.93, "rev-vdW-DF2": -1.48, "r²SCAN+rVV10 in VASP": -1.98}, "on the two limits": "They are lower bounds, since a guest's own compounds with the host's elements may form first, which can raise them by several eV.", "Mo-rich, with F from F₂ gas": {"HSE06": -3.57, "r²SCAN+rVV10": -3.98, "rev-vdW-DF2": -3.33}, "Se-rich, with F from F₂ gas": {"HSE06": -1.26, "r²SCAN+rVV10": -1.93, "rev-vdW-DF2": -1.48}}, "energy_to_part_it_into_its_two_neutral_defects_eV": {"HSE06": 0.23, "r²SCAN+rVV10": 0.21, "rev-vdW-DF2": 0.13}, "charge_with_the_Fermi_level_at_mid_gap": {"HSE06": "0", "screened hybrid": "0", "r²SCAN+rVV10": "+1 or 0", "rev-vdW-DF2": "+1 or 0"}, "charges_stable_within_the_gap": {"HSE06": [1, 0, -1], "screened hybrid": [2, 1, 0, -1]}, "charge_transition_levels": [{"transition": "(+2/+1)", "from_the_vacuum_eV": {"HSE06": -5.73, "screened hybrid": -5.68, "r²SCAN+rVV10": -5.69, "rev-vdW-DF2": -5.62, "r²SCAN+rVV10 with spin–orbit coupling": -5.68, "r²SCAN+rVV10 in VASP": -5.69}, "above_the_valence_band_eV": {"HSE06": -0.01, "screened hybrid": 0.31, "r²SCAN+rVV10": -0.11, "rev-vdW-DF2": -0.09, "r²SCAN+rVV10 with spin–orbit coupling": -0.2}, "below_the_conduction_band_eV": {"HSE06": 1.98, "screened hybrid": 2.13, "r²SCAN+rVV10": 1.68, "rev-vdW-DF2": 1.58, "r²SCAN+rVV10 with spin–orbit coupling": 1.67}}, {"transition": "(+1/0)", "from_the_vacuum_eV": {"HSE06": -4.92, "screened hybrid": -4.87, "r²SCAN+rVV10": -4.88, "rev-vdW-DF2": -4.78, "r²SCAN+rVV10 with spin–orbit coupling": -4.88, "r²SCAN+rVV10 in VASP": -4.88}, "above_the_valence_band_eV": {"HSE06": 0.8, "screened hybrid": 1.12, "r²SCAN+rVV10": 0.7, "rev-vdW-DF2": 0.75, "r²SCAN+rVV10 with spin–orbit coupling": 0.6}, "below_the_conduction_band_eV": {"HSE06": 1.18, "screened hybrid": 1.32, "r²SCAN+rVV10": 0.87, "rev-vdW-DF2": 0.74, "r²SCAN+rVV10 with spin–orbit coupling": 0.86}}, {"transition": "(0/-1)", "from_the_vacuum_eV": {"HSE06": -3.92, "screened hybrid": -3.87, "r²SCAN+rVV10": -3.92, "rev-vdW-DF2": -3.88, "r²SCAN+rVV10 with spin–orbit coupling": -3.91, "r²SCAN+rVV10 in VASP": -3.92}, "above_the_valence_band_eV": {"HSE06": 1.8, "screened hybrid": 2.11, "r²SCAN+rVV10": 1.66, "rev-vdW-DF2": 1.65, "r²SCAN+rVV10 with spin–orbit coupling": 1.57}, "below_the_conduction_band_eV": {"HSE06": 0.18, "screened hybrid": 0.32, "r²SCAN+rVV10": -0.09, "rev-vdW-DF2": -0.16, "r²SCAN+rVV10 with spin–orbit coupling": -0.11}}], "agreement_of_the_methods": "HSE06, r²SCAN+rVV10 and rev-vdW-DF2 agree on the sign of the formation energy from the elements, and span 0.67 eV, or 35% of the largest. HSE06, screened hybrid, r²SCAN+rVV10 and rev-vdW-DF2 agree on its charge at mid-gap, though a level lies close to there. From the vacuum, the 4 functionals' (+2/+1) levels span 0.11 eV, or 6% of HSE06's gap. From the vacuum, the 4 functionals' (+1/0) levels span 0.14 eV, or 7% of HSE06's gap. From the vacuum, the 4 functionals' (0/-1) levels span 0.05 eV, or 3% of HSE06's gap.", "states": [{"charge": 2, "method": "HSE06", "net_spin_μB": 0, "structure": "One F lies 0.52 Å inwards and 0.06 Å sideways from a site of Se, with 3 Mo at 2.19 (×2) and 2.22 Å. One F lies 0.51 Å inwards and 0.05 Å sideways from a site of Se, with 3 Mo at 2.18, 2.20 and 2.22 Å. The two sites are 3.28 Å apart, in one plane of atoms. The F and the other F are 3.16 Å apart.", "Bader_charges_e": ["F -0.74", "F -0.74"], "one_electron_levels_in_the_gap_eV": {"HSE06": ["1.51: empty, 74% on Mo, 21% on Se, 5% on F", "1.64: empty, 65% on Mo, 28% on Se, 7% on F", "1.68: empty, 72% on Mo, 21% on Se, 7% on F", "1.76: empty, 79% on Mo, 18% on Se", "1.86: empty, 70% on Mo, 24% on Se, 6% on F"], "r²SCAN+rVV10 with spin–orbit coupling": ["0.99 (×2): empty", "1.05 (×2): empty", "1.11 (×2): empty", "1.23 (×2): empty", "1.31 (×2): empty", "1.40 (×2): empty"]}, "charge_correction_eV": 2.81, "nearest_atoms": ["F 0.79 -1.37 1.05", "F -0.79 1.37 1.05", "Mo 2.40 -0.48 -0.13", "Mo 0.78 2.32 -0.13", "Mo -0.78 -0.45 -0.17", "Mo -2.42 2.35 -0.10", "Mo 0.82 -3.27 -0.10", "Se -0.85 1.42 -1.82", "Se 0.81 -1.44 -1.83", "Se -2.33 -1.35 1.57", "Se 2.35 1.36 1.56", "Se 4.01 -1.40 1.58", "Se 0.80 4.17 1.58", "Se -4.02 1.43 1.60", "Se -0.77 -4.20 1.60", "Se 2.43 -4.20 1.60", "Se -2.43 4.20 1.60", "Mo -4.03 -0.45 -0.05", "Mo -2.40 -3.27 -0.05"]}, {"charge": 1, "method": "HSE06", "net_spin_μB": 1, "structure": "One F lies 0.39 Å inwards and 0.25 Å sideways from a site of Se, with 2 Mo at 2.13 Å. From it, that site's other neighbours are 1 Mo at 2.67 Å. One F lies 0.53 Å inwards from a site of Se, with 3 Mo at 2.17, 2.20 and 2.24 Å. The two sites are 3.28 Å apart, in one plane of atoms. The F and the other F are 3.52 Å apart.", "largest_moments_μB": ["Mo 0.95", "Mo -0.08"], "Bader_charges_e": ["F -0.75", "F -0.74"], "one_electron_levels_in_the_gap_eV": {"HSE06": ["0.15: up, filled, 67% on Mo, 24% on Se, 8% on F", "1.72: up, empty, 75% on Mo, 21% on Se", "1.84 (×2): up, empty, 75% on Mo, 22% on Se", "1.96: down, empty, 64% on Mo, 29% on Se, 8% on F"], "r²SCAN+rVV10 with spin–orbit coupling": ["0.35: filled", "1.18: empty", "1.29: empty", "1.32: empty", "1.38 (×2): empty", "1.44 (×2): empty"]}, "charge_correction_eV": 0.7, "nearest_atoms": ["F 0.93 -1.49 1.17", "F -0.93 1.49 1.02", "Mo 2.30 -0.46 -0.09", "Mo 0.74 -3.22 -0.07", "Mo 0.67 2.39 -0.13", "Mo -2.54 2.43 -0.14", "Mo -0.97 -0.33 -0.29", "Se -0.95 1.56 -1.89", "Se 0.69 -1.38 -1.79", "Se 3.93 -1.36 1.59", "Se 2.35 -4.17 1.61", "Se -2.41 -1.26 1.52", "Se 2.22 1.40 1.57", "Se 0.68 4.24 1.58", "Se -0.88 -4.14 1.61", "Se -4.13 1.49 1.56", "Se -2.54 4.26 1.57", "Mo 3.98 -3.25 -0.05"], "next_states_found": [{"higher_by_eV": {"HSE06": 0.09}, "net_spin_μB": 1, "structure": "One F lies 0.55 Å inwards and 0.08 Å sideways from a site of Se, with 3 Mo at 2.20 and 2.23 (×2) Å. One F lies 0.55 Å inwards and 0.08 Å sideways from a site of Se, with 3 Mo at 2.20 and 2.23 (×2) Å. The two sites are 3.29 Å apart, in one plane of atoms. The F and the other F are 3.12 Å apart."}]}, {"charge": 0, "method": "HSE06", "net_spin_μB": 2, "structure": "One F lies 0.46 Å inwards and 0.18 Å sideways from a site of Se, with 2 Mo at 2.15 Å. From it, that site's other neighbours are 1 Mo at 2.64 Å. One F lies 0.46 Å inwards and 0.18 Å sideways from a site of Se, with 2 Mo at 2.15 Å. From it, that site's other neighbours are 1 Mo at 2.63 Å. The two sites are 3.28 Å apart, in one plane of atoms. The F and the other F are 3.56 Å apart.", "largest_moments_μB": ["Mo 1.63", "Mo 0.08", "Mo 0.08"], "Bader_charges_e": ["F -0.75", "F -0.75"], "one_electron_levels_in_the_gap_eV": {"HSE06": ["0.17: up, filled, 68% on Mo, 24% on Se, 8% on F", "0.59: up, filled, 70% on Mo, 25% on Se, 5% on F", "0.07: down, filled, 73% on Mo, 25% on Se"], "r²SCAN+rVV10 with spin–orbit coupling": ["0.39: filled", "0.70: filled"]}, "nearest_atoms": ["F 0.89 -1.54 1.09", "F -0.89 1.54 1.09", "Mo 2.36 -0.54 -0.10", "Mo 0.71 2.31 -0.10", "Mo 0.74 -3.32 -0.12", "Mo -2.50 2.30 -0.12", "Mo -1.08 -0.62 -0.40", "Se 0.75 -1.48 -1.85", "Se -0.90 1.39 -1.85", "Se 3.95 -1.47 1.60", "Se 0.70 4.15 1.60", "Se -2.53 4.14 1.58", "Se 2.32 -4.26 1.58", "Se 2.25 1.30 1.58", "Se -2.46 -1.42 1.51", "Se -4.11 1.34 1.56", "Se -0.89 -4.23 1.56", "Mo 3.98 -3.35 -0.06", "Mo -0.92 5.12 -0.06"], "next_states_found": [{"higher_by_eV": {"HSE06": 0.12}, "net_spin_μB": 2, "structure": "One F lies 0.40 Å inwards and 0.26 Å sideways from a site of Se, with 2 Mo at 2.13 Å. From it, that site's other neighbours are 1 Mo at 2.65 Å. One F lies 0.37 Å inwards and 0.36 Å sideways from a site of Se, with 2 Mo at 2.12 and 2.15 Å. From it, that site's other neighbours are 1 Mo at 2.76 Å. The two sites are 3.28 Å apart, in one plane of atoms. The F and the other F are 3.16 Å apart."}, {"higher_by_eV": {"HSE06": 0.13}, "net_spin_μB": 0, "structure": "One F lies 0.39 Å inwards and 0.27 Å sideways from a site of Se, with 2 Mo at 2.13 Å. From it, that site's other neighbours are 1 Mo at 2.65 Å. One F lies 0.38 Å inwards and 0.36 Å sideways from a site of Se, with 2 Mo at 2.12 and 2.14 Å. From it, that site's other neighbours are 1 Mo at 2.76 Å. The two sites are 3.28 Å apart, in one plane of atoms. The F and the other F are 3.16 Å apart. Its moments are opposed (a broken-symmetry state), so this isn't a true gap between multiplets."}]}, {"charge": -1, "method": "HSE06", "net_spin_μB": 3, "structure": "One F lies 0.44 Å inwards and 0.24 Å sideways from a site of Se, with 2 Mo at 2.15 Å. From it, that site's other neighbours are 1 Mo at 2.74 Å. One F lies 0.42 Å inwards and 0.50 Å sideways from a site of Se, with 2 Mo at 2.10 and 2.25 Å. From it, that site's other neighbours are 1 Mo at 2.82 Å. The two sites are 3.29 Å apart, in one plane of atoms. The F and the other F are 3.00 Å apart.", "largest_moments_μB": ["Mo 1.65", "Mo 0.94", "Mo 0.18", "F 0.09", "Mo -0.09", "Mo -0.06"], "Bader_charges_e": ["F -0.75", "F -0.77"], "one_electron_levels_in_the_gap_eV": {"HSE06": ["0.35: up, filled, 68% on Mo, 26% on Se, 6% on F", "0.46: up, filled, 67% on Mo, 25% on Se, 8% on F", "0.80: up, filled, 72% on Mo, 24% on Se", "0.24: down, filled, 71% on Mo, 24% on Se"], "r²SCAN+rVV10 with spin–orbit coupling": ["0.19: filled", "0.57: filled", "0.65: filled", "0.90: filled"]}, "charge_correction_eV": 0.73, "nearest_atoms": ["F 0.73 -1.31 1.15", "F -0.73 1.31 1.13", "Mo 0.55 2.48 -0.07", "Mo 0.53 -3.07 -0.06", "Mo 2.18 -0.30 -0.07", "Mo -1.38 -0.31 -0.28", "Mo -2.85 2.57 -0.24", "Se 0.48 -1.19 -1.74", "Se 2.12 1.53 1.61", "Se -1.14 1.65 -1.82", "Se 3.77 -1.25 1.62", "Se 2.12 -4.03 1.62", "Se -1.11 -3.99 1.61", "Se 0.47 4.34 1.61", "Se -2.77 4.33 1.55", "Se -4.35 1.58 1.51", "Se -2.77 -1.20 1.56", "Mo 3.77 -3.13 -0.04"], "next_states_found": [{"higher_by_eV": {"HSE06": 0.02}, "net_spin_μB": 1, "structure": "One F lies 0.44 Å inwards and 0.24 Å sideways from a site of Se, with 2 Mo at 2.15 Å. From it, that site's other neighbours are 1 Mo at 2.75 Å. One F lies 0.41 Å inwards and 0.52 Å sideways from a site of Se, with 2 Mo at 2.10 and 2.25 Å. From it, that site's other neighbours are 1 Mo at 2.87 Å. The two sites are 3.28 Å apart, in one plane of atoms. The F and the other F are 2.99 Å apart. Its moments are opposed (a broken-symmetry state), so this isn't a true gap between multiplets."}, {"higher_by_eV": {"HSE06": 0.04}, "net_spin_μB": 3, "structure": "One F lies 0.44 Å inwards and 0.38 Å sideways from a site of Se, with 2 Mo at 2.13 and 2.16 Å. From it, that site's other neighbours are 1 Mo at 2.69 Å. One F lies 0.45 Å inwards and 0.39 Å sideways from a site of Se, with 2 Mo at 2.13 and 2.15 Å. From it, that site's other neighbours are 1 Mo at 2.69 Å. The two sites are 3.28 Å apart, in one plane of atoms. The F and the other F are 2.58 Å apart."}]}], "lowest_neutral_shapes_of_the_search": [{"method": "r²SCAN+rVV10, roughly, in the small cell", "above_the_lowest_eV": 0.0, "net_spin_μB": 2, "structure": "One F lies 0.45 Å inwards and 0.19 Å sideways from a site of Se, with 2 Mo at 2.16 Å. From it, that site's other neighbours are 1 Mo at 2.64 Å. One F lies 0.45 Å inwards and 0.19 Å sideways from a site of Se, with 2 Mo at 2.16 Å. From it, that site's other neighbours are 1 Mo at 2.64 Å. The two sites are 3.30 Å apart, in one plane of atoms. The F and the other F are 3.60 Å apart."}, {"method": "r²SCAN+rVV10, roughly, in the small cell", "above_the_lowest_eV": 0.11, "net_spin_μB": 2, "structure": "One F lies 0.39 Å inwards and 0.26 Å sideways from a site of Se, with 2 Mo at 2.14 and 2.16 Å. From it, that site's other neighbours are 1 Mo at 2.66 Å. One F lies 0.37 Å inwards and 0.35 Å sideways from a site of Se, with 2 Mo at 2.13 and 2.16 Å. From it, that site's other neighbours are 1 Mo at 2.75 Å. The two sites are 3.30 Å apart, in one plane of atoms. The F and the other F are 3.20 Å apart."}, {"method": "r²SCAN+rVV10, roughly, in the small cell", "above_the_lowest_eV": 0.29, "net_spin_μB": 0, "structure": "One F lies 0.32 Å inwards and 0.36 Å sideways from a site of Se, with 2 Mo at 2.14 and 2.16 Å. From it, that site's other neighbours are 1 Mo at 2.79 Å. One F lies 0.46 Å inwards and 0.08 Å sideways from a site of Se, with 3 Mo at 2.20, 2.23 and 2.38 Å. The two sites are 3.31 Å apart, in one plane of atoms. The F and the other F are 3.28 Å apart."}, {"method": "r²SCAN+rVV10, roughly, in the small cell", "above_the_lowest_eV": 0.35, "net_spin_μB": 0, "structure": "One F lies 0.29 Å inwards and 0.39 Å sideways from a site of Se, with 2 Mo at 2.12 and 2.17 Å. From it, that site's other neighbours are 1 Mo at 2.78 Å. One F lies 0.46 Å inwards and 0.14 Å sideways from a site of Se, with 3 Mo at 2.16, 2.18 and 2.34 Å. The two sites are 3.30 Å apart, in one plane of atoms. The F and the other F are 3.84 Å apart."}], "run_times": ["r²SCAN+rVV10 single point in our DFT code (48 atoms): 16 s on 4 vCPUs (AMD EPYC).", "r²SCAN+rVV10 rough relaxations of the search, up to eight in turn, in our DFT code, 22 runs (48 atoms): 106 to 1,973 s each on 4 vCPUs (AMD EPYC 9755).", "relaxations with a learned potential, and not DFT (48 atoms): 3 s on one shared H100.", "r²SCAN+rVV10 single point in our DFT code, 7 runs (108 atoms): 47 to 263 s each on 16 vCPUs (AMD EPYC, AMD EPYC 9755).", "r²SCAN+rVV10 relaxation in our DFT code, 14 runs (108 atoms): 130 to 721 s each on 16 vCPUs (AMD EPYC 9755, Intel Xeon 6975P-C).", "HSE06 single point in our DFT code (108 atoms): 20 s on one H200.", "HSE06 relaxation in our DFT code, 19 runs (108 atoms): 15 to 55 s each on one H100.", "HSE06 search for a lower electronic state in our DFT code, 8 runs (108 atoms): 75 to 305 s each on one H100.", "r²SCAN+rVV10 search for a lower electronic state in our DFT code, 6 runs (108 atoms): 623 to 1,279 s each on 16 vCPUs (AMD EPYC 9755).", "screened hybrid single point in our DFT code (108 atoms): 43 s on one H200.", "screened hybrid single point with a search for a lower electronic state in our DFT code, 5 runs (108 atoms): 59 to 183 s each on one H100.", "rev-vdW-DF2 single point in our DFT code (108 atoms): 37 s on 16 vCPUs (AMD EPYC).", "rev-vdW-DF2 relaxation with a search for a lower electronic state in our DFT code, 5 runs (108 atoms): 104 to 555 s each on 16 vCPUs (AMD EPYC 9755, Intel Xeon 6975P-C).", "r²SCAN+rVV10 spin–orbit single point in our DFT code (108 atoms): 20 s on one H200.", "r²SCAN+rVV10 spin–orbit single point with a search for a lower electronic state in our DFT code, 5 runs (108 atoms): 27 to 78 s each on one H100."]}